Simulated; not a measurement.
{"formula": "C14H12Cl6Si2", "space_group": "P-1", "property": "Bader charges", "method": {"name": "r²SCAN+rVV10, with Bader's analysis of the density", "program": "our DFT code", "known_error": "In our tests on over 100 crystals, our DFT code's and VASP's mean charges of an element differed by 0.01 e in the median, and by about 0.3 e at most, in perchlorates, where our DFT code's match a calculation with all the electrons."}, "notes": ["Sites are numbered by element in the order of the structure's list, and are given only where an element's atoms differ by 0.05 e or more.", "A Bader charge is not an oxidation state: in a salt it's usually smaller, and in an alloy it also counts how the atoms share the space.", "Our own script averages the atoms' charges, and gives any maximum of the density on a bond between two like atoms of a non-metal or metalloid to those atoms.", "The remaining notes are on the crystal's structure and ground state.", "In a crystal of molecules, the gap in r²SCAN+rVV10 was typically 35 to 45% narrower than by G₀W₀ in our tests."], "structure": {"cell": {"a": 6.306, "b": 8.55, "c": 9.341, "alpha": 80.64, "beta": 70.75, "gamma": 68.39}, "sites": [["Si", "2i", 0.1501, 0.1946, 0.3422], ["C", "2i", 0.0409, 0.1726, 0.866], ["C", "2i", 0.0472, 0.0688, 0.7637], ["C", "2i", 0.1143, 0.9879, 0.4305], ["C", "2i", 0.1274, 0.8813, 0.3113], ["C", "2i", 0.14, 0.6722, 0.1051], ["C", "2i", 0.3122, 0.7276, 0.2781], ["C", "2i", 0.3177, 0.6232, 0.1765], ["H", "2i", 0.1423, 0.5901, 0.0271], ["H", "2i", 0.1782, 0.1325, 0.9227], ["H", "2i", 0.1916, 0.9491, 0.741], ["H", "2i", 0.2711, 0.9251, 0.4716], ["H", "2i", 0.4503, 0.6884, 0.3345], ["H", "2i", 0.4597, 0.5026, 0.1539], ["Cl", "2i", 0.1643, 0.6382, 0.6861], ["Cl", "2i", 0.268, 0.3017, 0.4663], ["Cl", "2i", 0.3965, 0.161, 0.1329]], "relaxed_in": "r²SCAN+rVV10", "starting_structure": "a measured one from the Crystallography Open Database"}, "values": {"mean_charges_e": {"Si": 2.93, "C": -0.13, "H": 0.05, "Cl": -0.77}, "charges_of_unlike_sites_e": {"C1": -0.03, "C2": -0.05, "C3": -0.71, "C4": -0.05, "C5": -0.04, "C6": -0.04, "C7": -0.03}, "mean_basin_volumes_Å3": {"Si": 4.6, "C": 11.1, "H": 6.7, "Cl": 32.1}}, "ground_state": {"method": "r²SCAN+rVV10", "program": "our DFT code", "energy_above_hull_meV_per_atom": 112, "magnetic_order": "none"}, "notes_on_the_results": {"notes": ["The remaining notes are on the crystal's structure and ground state.", "Its volume ends 6% smaller than in the measured structure from which it began. The calculation leaves out thermal and zero-point expansion."]}, "run_times": {"this_property": ["Our DFT code, r²SCAN+rVV10 single point with Bader charges (34 atoms, 96 k-points): 23 s on 16 vCPUs (AMD EPYC)."]}}